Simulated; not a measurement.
{"formula": "La2Ag2SnSi", "space_group": "P3m1", "property": "band gap", "method": {"name": "HSE06, without phonons or spin–orbit coupling, but for the values that name the coupling", "program": "dft", "known_error": "In our tests HSE06 closed several narrow gaps, of up to 0.3 eV, and an optical one of 0.75 eV. A zero can also be false where the real crystal has a lower symmetry."}, "structure": {"cell": {"a": 4.653, "c": 8.102}, "sites": [["La", "1a", 0, 0, 0], ["La", "1a", 0, 0, 0.4822], ["Ag", "1b", "1/3", "2/3", 0.2293], ["Ag", "1c", "2/3", "1/3", 0.7137], ["Sn", "1b", "1/3", "2/3", 0.7669], ["Si", "1c", "2/3", "1/3", 0.269]], "relaxed_in": "r²SCAN", "starting_structure": "a calculated one from the Open Quantum Materials Database"}, "values": {"band_gap_eV": 0.0, "band_gap_with_spin_orbit_eV": 0.0}, "ground_state": {"method": "r²SCAN", "program": "dft", "energy_above_hull_meV_per_atom": 31, "band_gap_eV": 0.0, "band_gap_with_spin_orbit_eV": 0.0, "magnetic_order": "none"}, "notes_on_the_results": {"notes": ["The valence and conduction bands overlap, by at least 0.66 eV.", "When HSE06 is made self-consistent with spin–orbit coupling, any gap is still under 0.05 eV."]}, "run_times": {"this_property": ["HSE06 single point with band energies (6 atoms, 144 k-points, bands at 1 k-point): 19 s on 16 vCPUs (AMD EPYC).", "HSE06+SOC single point with band energies (6 atoms, 144 k-points, bands at 1 k-point): 2.8 min on 16 vCPUs (AMD EPYC).", "Together these used 50 vCPU-minutes."]}}